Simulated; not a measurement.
{"formula": "Hf3SiO8", "space_group": "I-42m", "property": "point defect", "of": {"defect": "interstitial Si"}, "method": {"name": "r²SCAN supercell at one k-point, searched from several starting structures in PBEsol, corrected for its size, and set against HSE06's band edges", "program": "VASP 6.6.1, with our DFT code for the band edges and the permittivity, and pydefect 0.10.1 for the correction", "known_error": "This sort of defect wasn't checked systematically, but donors' levels deeper than 0.1 eV were 0.4 eV from measured ones on average, and anion vacancies' 0.6 eV; formation energies were 0.5 eV off for Schottky and Frenkel pairs, nearly all in halides, and a like calculation of neutral oxygen vacancies was 0.8 eV off."}, "notes": ["Charges from +4 to −4 were calculated, in a supercell of 96 atoms whose images lie 9.9 Å apart. There, at one mean-value k-point, away from Γ, VASP relaxed 30 defect structures with PBEsol, and then, with r²SCAN, the best at each charge that the defect held. A relaxation stops, often at its first step in the second functional, once it is predicted to gain under 4 meV more in the first or 8 meV in the second, and that gain is counted. One that runs out of steps may have up to 50 meV left. The size correction (after Kumagai and Oba) uses a static permittivity of 15 to 22 by axis.", "The remaining notes are on the crystal's structure and ground state.", "The gap in r²SCAN is typically 20 to 30% too narrow, by our tests."], "caution": "Some of these results are doubtful; see the notes after them.", "structure": {"cell": {"a": 4.934, "c": 10.405}, "sites": [["Hf", "2a", 0, 0, 0], ["Hf", "4d", 0, 0.5, 0.25], ["Si", "2b", 0, 0, 0.5], ["O", "8i", 0.19, 0.19, 0.1614], ["O", "8i", 0.2026, 0.2026, 0.4162]], "relaxed_in": "r²SCAN", "starting_structure": "an ordered model of a disordered alloy, made by putting other elements into a structure from the Materials Project or the Crystallography Open Database and relaxing it with the learned potential PET-OMat"}, "values": {"host_band_gap_eV": 6.32, "stable_charges": [4, 2, 0, -1, -2, -3], "transition_levels": [{"charges": "+4/+2", "above_valence_band_eV": 4.38, "below_conduction_band_eV": 1.93}, {"charges": "+2/0", "above_valence_band_eV": 4.5, "below_conduction_band_eV": 1.82}, {"charges": "0/-1", "above_valence_band_eV": 4.57, "below_conduction_band_eV": 1.74}, {"charges": "-1/-2", "above_valence_band_eV": 4.6, "below_conduction_band_eV": 1.71}, {"charges": "-2/-3", "above_valence_band_eV": 6.08, "below_conduction_band_eV": 0.23}], "formation_energy_with_fermi_level_at_valence_band_top_eV": {"+4": -10.71, "+3": -5.54, "+2": -1.95, "+1": 3.16, "0": 7.05, "-1": 11.62, "-2": 16.23, "-3": 22.32, "-4": 28.87}, "formation_energy_with_fermi_level_in_mid_gap_eV": 1.92, "growth_for_these_energies": {"favours_the_defect": "most", "chemical_potentials_from_elements_at_0_K_eV": {"Si": 0.0}, "in_equilibrium_with": ["the phases into which the crystal would decompose, in its place", "elemental Si"]}, "opposite_growth": {"chemical_potentials_from_elements_at_0_K_eV": {"Si": -7.1}, "in_equilibrium_with": ["the phases into which the crystal would decompose, in its place", "O₂ gas at 1000 K and 1 bar", "solid HfO₂ from the Materials Project"], "adds_to_formation_energy_eV": 7.1}, "unpaired_electrons": {"+4": 0, "+2": 0, "0": 0, "-1": 1, "-2": 0, "-3": 1}, "capture_of_a_carrier": {"charge_before": -1, "captures": "hole", "zero_phonon_line_eV": 4.57, "relaxation_energy_eV": 1.22, "mean_phonon_energy_meV": 52, "huang_rhys_factor": 23.2, "classical_barrier_to_nonradiative_capture_eV": 2.31, "emission_peak_if_radiative_eV": 3.35, "emission_width_at_300_K_eV": 0.68}}, "ground_state": {"method": "r²SCAN", "program": "our DFT code", "energy_above_hull_meV_per_atom": 58, "magnetic_order": "none"}, "notes_on_the_results": {"notes": ["Aligned by the mean electrostatic potential, HSE06's valence-band top lies 0.74 eV below r²SCAN's, and its conduction-band bottom 0.46 eV above r²SCAN's, whose gap is 5.11 eV with the supercell's settings. These values leave out spin–orbit coupling, which hardly changes the ground state's gap. Unless it is said below, a deep level stays put while those edges move, so its depth changes by that edge's shift.", "The level (+4/+2) takes more than one electron at once (negative U), and there the charge +3 lies 0.79 eV higher. The level (+2/0) takes more than one electron at once (negative U), and there the charge +1 lies 0.61 eV higher.", "At a charge of +2, it has 5 O at 1.71 to 1.98 Å, and one O atom has moved 1.0 Å away from it. At a charge of +4, it has 6 O at 1.74 to 1.84 Å. At a charge of 0, it has 1 O at 1.64 Å, and one O atom has moved 1.2 Å away from it. At a charge of −1, with one unpaired electron and 52% of the atoms' spin on one Si and one Hf, it has 1 O at 1.67 Å, and one O atom has moved 1.4 Å away from it. At a charge of −2, it has 1 O at 1.71 Å, and one O atom has moved 1.4 Å away from it.", "At a charge of −4 it or the atoms near it can rearrange, but the best such structure that was found misses being stable by 0.23 eV where it comes nearest: it has 1 Si at 2.25 Å, 5 Hf at 2.47 to 2.86 Å and 6 O at 2.52 to 2.69 Å, and 4 O atoms have moved 0.8 to 0.9 Å away from it.", "These energies put the crystal 58 meV per atom above its competing phases of other formulas, so it is taken as level with them, which narrows the chemical potentials' range or fixes them.", "At a charge of −1 the defect can capture a hole from the valence-band top, which frees 4.57 eV. The atoms then move, by 4.8 amu^½ Å in mass-weighted distance, and give 1.22 eV to phonons, so the emission peaks at 3.35 eV. Of that relaxation, 0.33 eV is the correction for the cell's size, mostly for the ions' polarisation beyond it. The motion and its forces are only those within the cell. By the forces that set off that motion, the phonons' mean energy is 52 meV, and so the Huang–Rhys factor is 23. That makes the band 0.59 eV wide at half its height in the cold, and 0.68 eV at 300 K. The two states' parabolas cross 2.3 eV up, which is the classical barrier to capture without light. Any error in HSE06's gap passes into these energies. Stiff modes rule the phonons' mean energy, so the Huang–Rhys factor is a lower bound. The hole is taken from its band's edge, though by this method it first traps itself in this crystal, by 0.67 eV, which would lower the zero-phonon line by as much. In our tests in GaN, this method's emission peaks were 0.15 to 0.9 eV too low.", "That near the conduction-band bottom, and at so high a charge, (−2/−3) may not lie in the gap at all, given the error of the correction for the cell's size.", "O₂ is taken as no richer than at 1000 K and 1 bar, and all else is at 0 K. With the Fermi level less than 2.68 eV above the valence-band top its energy is below zero, so it would form until it had pushed the Fermi level back. No growth is in equilibrium with so unstable a crystal. Its own atoms' chemical potentials are on average 0.06 eV higher than those that are used, and one element's may be several times that, which would shift the formation energies, but not the levels.", "The size correction reaches 2.0 eV, so the energy at a charge of +4 is less sure. The level (−2/−3) lies inside r²SCAN's own conduction band, and would leave the gap if it moved with that edge to HSE06's. By this method, the last electron at a charge of −3 is bound hardly more deeply, if at all, than one that traps itself in the perfect crystal, which gains 0.60 eV with its self-interaction avoided. So it may belong or pass to the host, and that charge may not be stable. The charge −1 is stable by only 0.02 eV, which is within this method's error, so it may not be stable at all. Its structure at a charge of −3 isn't described here, and may differ by bonds that are broken or made. Each charge's spin was chosen in PBEsol, at a k-point that splits degenerate levels, so a higher one may be the true one. Only its likeliest places were calculated, so a lower one may have been missed. Only the nearest neighbours are listed, so longer bonds may be left out. HSE06 often makes so wide a gap too narrow, by a few tenths of an eV or, in the widest, by over 2 eV, so levels may lie further from one edge or both than is given, and one just inside the true gap may be missed. The edges' error also passes into the formation energies of charged states, and of those with a shallow or localised carrier."]}, "run_times": {"this_property": ["Our DFT code, HSE06 single point with band energies (12 atoms, 75 k-points, bands at 5 k-points): 48 s on 16 vCPUs (AMD EPYC).", "Our DFT code, r²SCAN single point with band energies (12 atoms, 147 k-points, bands at 4 k-points): 10 s on 4 vCPUs (AMD EPYC).", "Our DFT code, r²SCAN DFPT Γ-point phonons, permittivity and Born charges with their ground state (12 atoms, 75 k-points, further k-points of its own for the field's response): 17 s on 16 vCPUs (AMD EPYC).", "pydefect, finite-size charge corrections, 35 runs: 2 to 3 s each on 4 vCPUs, summing to 74 s.", "Its runs, timed or not, include those on the perfect crystal, and any on an element, but not those behind its hull of competing phases."]}}